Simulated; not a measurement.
{"formula": "Au2Be", "space_group": "I4/mmm", "property": "surface energy and work function", "of": {"face": "(1 0 3)", "termination": "Au, with Be at 0.16 Å beneath it as cut"}, "method": {"name": "r²SCAN on a slab", "program": "dft", "known_error": "In our r²SCAN tests, work functions were 0.2 eV too low on average and up to 0.7 (37 faces of 16 crystals), and five elements' mean surface energies within 21% of measurement; compounds' are untested."}, "notes": ["The surface stress is rough: in our test on one face of a metal, it went from 0.8 to 1.9 N/m with the mesh and the thickness.", "The cut breaks 25.7 Au–Au (2.90 to 3.02 Å) and 20.5 Au–Be (2.51 Å) bonds per nm², for the two new faces together.", "The slab is bare and stoichiometric. A learned potential (PET-OMat) chose its cut and starting positions, from which r²SCAN relaxed it. A reconstruction may have been missed, and no other thickness was tried.", "The values leave out spin–orbit coupling."], "caution": "The crystal's structure or ground state is in some doubt; see the notes after the results.", "values": {"surface_energy_J_per_m2": 1.04, "work_function_eV": 5.15, "tensile_surface_stress_averaged_over_directions_N_per_m": 3.4, "outer_atoms_move_out_from_slab_middle_A": {"Au": -0.01}}, "structure": {"cell": {"a": 2.899, "c": 10.239}, "sites": [["Au", "4e", 0, 0, 0.3582], ["Be", "2a", 0, 0, 0]], "relaxed_in": "r²SCAN", "starting_structure": "a calculated one from the Materials Project", "slab": {"atoms": 21, "thickness_A": 15.5, "surface_cell": {"a": 2.9, "b": 6.87, "gamma": 102.2}}}, "ground_state": {"method": "r²SCAN", "program": "dft", "energy_above_hull_meV_per_atom": 0, "magnetic_order": "none"}, "notes_on_the_results": {"notes": ["The remaining notes are on the crystal's structure and ground state.", "Learned potentials relaxed some other structures of this formula and put them higher, and DFT didn't calculate them, so one may still be lower."]}, "run_times": {"this_property": ["The learned potential PET-OMat, first guess at the structure, which DFT may not use (3 atoms): 7 s on 4 vCPUs (AMD EPYC).", "The learned potential PET-OMat, screening and relaxations of candidate slabs, 3 runs (at most 112 atoms): from 23 s (1 face) to 1.8 min (13 faces) on 16 vCPUs, summing to 2.6 min.", "r²SCAN relaxation in a fixed cell (9 atoms, 169 k-points, cell with vacuum, 3 steps): 15 s on 4 vCPUs (AMD EPYC).", "r²SCAN relaxation in a fixed cell, 3 runs (cell with vacuum): from 38 s (18 atoms, 91 k-points, 6 steps) to 72 s (36 atoms, 52 k-points, 5 steps) on 16 vCPUs (AMD EPYC), summing to 2.5 min.", "r²SCAN single point, 5 runs: from 17 s (9 atoms, 361 k-points, cell with vacuum) to 48 s (3 atoms, 4,560 k-points) on 4 vCPUs (AMD EPYC), summing to 3.0 min.", "r²SCAN single point, 3 runs (cell with vacuum): from 38 s (18 atoms, 190 k-points) to 71 s (36 atoms, 114 k-points) on 16 vCPUs (AMD EPYC), summing to 2.5 min.", "Together these used 2.3 vCPU-hours.", "These runs were for 4 cuts of its faces together."]}}